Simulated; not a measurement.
{"formula": "TiSnO4", "space_group": "Cmmm", "property": "lattice thermal conductivity", "of": {"temperature_K": 300}, "method": {"name": "harmonic phonons by finite displacements in r²SCAN", "program": "Our DFT code for the forces and phonopy 4.13 for the interpolation, with our own scripts for the force constants and sums", "known_error": "In our tests of r²SCAN, 11 of 136 crystals with a measured structure had an imaginary mode, and in 7 crystals whose lowest mode was at 20i to 73i cm⁻¹, VASP's lay within 9 cm⁻¹ of it."}, "notes": ["The values leave out spin–orbit coupling.", "The remaining notes are on the crystal's structure and ground state.", "The gap in r²SCAN is typically 20 to 30% too narrow, by our tests."], "structure": {"cell": {"a": 6.619, "b": 6.643, "c": 3.071}, "sites": [["Ti", "2a", 0, 0, 0], ["Sn", "2c", 0.5, 0, 0.5], ["O", "4g", 0.2969, 0, 0], ["O", "4j", 0, 0.1871, 0.5]], "relaxed_in": "r²SCAN", "starting_structure": "a calculated one from the Materials Project"}, "values": {"conductivity_W_per_m_K": null}, "ground_state": {"method": "r²SCAN", "program": "our DFT code", "energy_above_hull_meV_per_atom": 25, "magnetic_order": "none"}, "notes_on_the_results": {"notes": ["No conductivity was calculated, since the Boltzmann equation needs every phonon to be real.", "There are imaginary modes at 6 of the 8 wavevectors that were calculated. The lowest calculated mode is 104i cm⁻¹ at Γ. It has 78% of its kinetic energy on Ti and 13% on O, and moves the atoms mostly along c. Ti moves furthest. So the crystal would distort at 0 K, unless zero-point motion prevents it. Heat can make such a structure stable, which harmonic phonons can't show. The interpolation between the waves goes down to 131i cm⁻¹, which may be its own error."]}, "run_times": {"this_property": ["Our DFT code, r²SCAN single point, 9 runs (6 atoms, 432 k-points): 7 to 17 s each on 4 vCPUs (AMD EPYC), summing to 2.1 min.", "Our DFT code, r²SCAN single point, 35 runs: from 8 s (12 atoms, 216 k-points) to 21 s (24 atoms, 108 k-points) on 16 vCPUs (AMD EPYC), summing to 7.3 min.", "Our DFT code, r²SCAN DFPT permittivity and Born charges with their ground state (6 atoms, 192 k-points, further k-points of its own for the field's response): 12 s on 4 vCPUs (AMD EPYC).", "phonopy, phonon spectrum and thermal properties from given force constants (6 atoms): 2 s on 4 vCPUs (AMD EPYC).", "phonopy, phonon density of states from given force constants (6 atoms): 2 s on 4 vCPUs (AMD EPYC).", "Together these used 2.1 vCPU-hours."]}}